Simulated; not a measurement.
{"formula": "La2Pd5Sn2", "space_group": "P4/mmm", "property": "relaxed structure and formation energy", "method": {"name": "r²SCAN", "program": "dft", "known_error": "On alloys and other crystals with few anions or none in our tests, it missed measured formation enthalpies by 0.05 eV per atom and volumes by 1.5% on average. Its competing phases and elements may have used any of our builds. Put on one zero, their energies agreed within 0.13 meV per atom in nine of ten, but about one magnetic run in fifty ended in another state."}, "notes": ["The values with spin–orbit coupling rest on a further run, with no atom moved. All the others leave it out.", "The hull is built from a list of measured and predicted phases of these elements, in the same method. Most of those were relaxed by a learned potential and then loosely by DFT, which in a few left the potential's cell as it was.", "In our tests the cohesive energies of 22 transition metals missed by 0.4 eV per atom on average, and a compound carries its elements' errors in proportion.", "The states at the Fermi level are averaged over about 0.1 eV.", "A label such as La1 counts that element's sites, in the structure's order.", "The formation energy is relative to double hcp La, fcc Pd (ferromagnetic in r²SCAN, unlike the real metal; the moments lower that metal by about 10 meV per Pd atom) and grey Sn.", "Our list of phases has no other structure of this formula, so none was compared.", "r²SCAN puts grey tin, the reference for Sn, about 0.1 eV per atom too far below white tin, the metal (against the real difference in Mehl et al., arXiv:2010.07168). So a metal's formation energy can be about 0.1 eV too high for each Sn atom, as our fit to measured intermetallics also finds, with a wide scatter. That changes its energy above the hull only where elemental Sn is a competing phase."], "values": {"formation_energy_eV_per_atom": -0.782, "energy_above_hull_meV_per_atom": 79, "cohesive_energy_eV_per_atom": 4.66, "band_gap_eV": 0.0, "states_at_fermi_level_per_eV_per_atom": 0.47, "unenhanced_sommerfeld_coefficient_mJ_per_K2_per_mol_of_atoms": 1.12, "density_g_per_cm3": 9.09, "volume_Å3_per_atom": 21.26, "magnetic_order": "none", "formation_energy_with_spin_orbit_eV_per_atom": -0.779, "band_gap_with_spin_orbit_eV": 0.0, "states_at_fermi_level_with_spin_orbit_per_eV_per_atom": 0.47, "dimensions_of_bonding": 3, "is_polar": false, "nearest_neighbours_Å": {"Pd–Sn": 2.61, "La–Pd": 2.96, "Pd–Pd": 2.96}, "neighbours": {"La1": "12 Pd (8 at 2.96 and 4 at 3.25 Å) [cuboctahedron]", "La2": "8 Pd at 3.51 Å and 8 Sn at 3.54 Å", "Pd1": "8 Pd at 2.96 Å, 2 Sn at 3.11 Å and 4 La at 3.25 Å", "Pd2": "2 Sn at 2.61 Å (123° apart), 4 La (2 at 2.96 and 2 at 3.51 Å) and 6 Pd (2 at 2.96 and 4 at 3.25 Å)", "Sn": "5 Pd (4 at 2.61 and 1 at 3.11 Å), 1 Sn at 2.82 Å and 4 La at 3.54 Å"}, "lowest_mixture_of_other_formulas": [{"formula": "LaPd2Sn", "space_group": "Pnma", "share_of_atoms": 0.444, "formation_energy_eV_per_atom": -0.9, "structure_is_from": "Alexandria"}, {"formula": "LaPd3Sn2", "space_group": "Pnma", "share_of_atoms": 0.286, "formation_energy_eV_per_atom": -0.813, "structure_is_by_analogy": true}, {"formula": "La4Pd12Sn", "space_group": "Im-3m", "share_of_atoms": 0.27, "formation_energy_eV_per_atom": -0.85, "structure_is_from": "Alexandria"}], "energy_above_that_mixture_meV_per_atom": 79}, "structure": {"cell": {"a": 4.598, "c": 9.052}, "sites": [["La", "1a", 0, 0, 0], ["La", "1b", 0, 0, 0.5], ["Pd", "1c", 0.5, 0.5, 0], ["Pd", "4i", 0, 0.5, 0.2066], ["Sn", "2h", 0.5, 0.5, 0.344]], "relaxed_in": "r²SCAN", "before_relaxation": {"source": "a guess, made by putting other elements into a known structure and scaling its cell", "space_group": "P4/mmm", "cell": {"a": 4.546, "c": 9.331}, "sites": [["La", "1a", 0, 0, 0], ["La", "1b", 0, 0, 0.5], ["Pd", "1c", 0.5, 0.5, 0], ["Pd", "4i", 0, 0.5, 0.226], ["Sn", "2h", 0.5, 0.5, 0.3594]]}}, "notes_on_the_results": {"notes": ["DFT reaches this structure both by itself and after a learned potential has taken the relaxation's first steps. No distortion of lower symmetry was looked for, except any that an order of spins or orbitals brings, so the crystal may be unstable against one.", "No lower state came from starting with parallel spins."]}, "run_times": {"relaxation_and_ground_state": ["The learned potential PET-MAD, first guess at the structure, which DFT may not use (9 atoms): 18 s on 4 vCPUs (AMD EPYC).", "r²SCAN single point, 6 runs (9 atoms): from 6 s (192 k-points, light settings) to 13 s (486 k-points) on 4 vCPUs (AMD EPYC), summing to 59 s.", "r²SCAN relaxation, 2 runs (9 atoms): 11 s (72 k-points, 5 steps) and 18 s (196 k-points, 6 steps) on 4 vCPUs (AMD EPYC).", "r²SCAN single point with band energies (9 atoms, 216 k-points, bands at 121 k-points): 14 s on 16 vCPUs (Intel Xeon).", "r²SCAN single point with density of states (9 atoms, 128 k-points, 1,024-point k-mesh for the density of states): 15 s on 4 vCPUs (AMD EPYC).", "r²SCAN+SOC single point with density of states (9 atoms, 128 k-points, 1,024-point k-mesh for the density of states): 14 s on 16 vCPUs (AMD EPYC).", "Together these used 16 vCPU-minutes."]}}